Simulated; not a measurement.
{"formula": "LiClO2", "space_group": "P4_2/ncm", "property": "lattice thermal conductivity", "of": {"temperature_K": 300}, "method": {"name": "the phonons' Boltzmann equation with three-phonon, four-phonon and isotope scattering, and wave-like tunnelling between branches, on forces from r²SCAN+rVV10", "program": "The DFT code, phono3py 4.13 and FourPhonon 1.3, with our own scripts for the force constants", "known_error": "Our test against measurement left out runs that failed such a check."}, "notes": ["Wavevectors q are in the reciprocal axes of the conventional cell.", "The remaining notes are on the crystal's structure and ground state.", "The gap in r²SCAN+rVV10 is typically 20 to 30% too narrow, by our tests."], "caution": "Some of these results are doubtful; see the notes after them.", "values": {"conductivity_W_per_m_K": null}, "structure": {"origin_choice": 2, "cell": {"a": 4.737, "c": 9.741}, "sites": [["Li", "4b", 0.75, 0.25, 0.75], ["Cl", "4e", 0.25, 0.25, 0.0624], ["O", "8i", 0.0575, 0.0575, 0.1564]], "relaxed_in": "r²SCAN+rVV10", "starting_structure": "a measured one from the Crystallography Open Database"}, "ground_state": {"method": "r²SCAN+rVV10", "program": "dft", "energy_above_hull_meV_per_atom": 251, "magnetic_order": "none"}, "notes_on_the_results": {"notes": ["The conductivity isn't settled, since much of the heat would pass by tunnelling between modes, which this method overestimates in a crystal of weakly bound layers, chains or molecules.", "The solution itself came to 1.95 W/(m K), as a mean over directions. That and the figures below may be far off, and count as no values. The force constants were fitted to the forces in 68 randomly displaced supercells, with Born charges found by perturbation theory with r²SCAN.", "By direction, the solution came to 2.55 W/(m K) in the plane of a and b, and 0.75 along c. The lowest isn't settled, since much of it is tunnelling between modes, which this method overestimates across weakly bound layers or chains.", "The heat capacity is 2.28 MJ/(m³ K). In displacements as large as classical thermal motion's, the cubic forces are 23% of the harmonic ones. The strongest bonds set that figure, which says little of a loosely held atom. Over all the modes, most of which carry little heat, the phonons' widths are on average 4.7% of their frequencies. Four-phonon collisions make 22% of the scattering of those that carry the heat.", "Half of the heat is carried by phonons below 71 cm⁻¹, and nine tenths below 263, in a spectrum that reaches 863 and whose widest gap runs from 556 to 801. Half is carried by free paths of over 3.6 nm, in modes that hold 5.0% of the heat capacity. Half is carried by phonons that are faster than 2.3 km/s, and half by those that live longer than 1.5 ps. These medians follow whichever modes still carry the heat, so more scattering can raise them.", "By frequency, in steps of 50 cm⁻¹ from zero, the shares of the heat are 30, 31, 7, 11, 9, 6 and 1%, with 4% above 350. By branch, counted from the lowest at each wavevector, the first 6 carry 18, 18, 13, 5, 5 and 3%, and the other 42 together 37%.", "These are the 8 modes with the largest shares of the heat on this mesh of 405 wavevectors, each with its number of equivalent wavevectors, its frequency, speed and lifetime, and their joint share: branch 2 at q = (1/9, 0, 0), ×4, 27 cm⁻¹, 3.4 km/s, 9.8 ps, 3.0%; branch 3 at q = (1/9, 0, 0), ×4, 31 cm⁻¹, 3.9 km/s, 5.5 ps, 2.4%; branch 2 at q = (2/9, 1/9, 0), ×8, 37 cm⁻¹, 3.5 km/s, 4.1 ps, 1.8%; branch 2 at q = (1/9, 1/9, 0), ×4, 19 cm⁻¹, 3.0 km/s, 7.9 ps, 1.8%; branch 2 at q = (2/9, 1/9, 1/5), ×16, 41 cm⁻¹, 2.8 km/s, 2.5 ps, 1.7%; branch 1 at q = (2/9, 1/9, 1/5), ×16, 35 cm⁻¹, 2.4 km/s, 4.3 ps, 1.7%; branch 3 at q = (1/9, 1/9, 0), ×4, 54 cm⁻¹, 4.4 km/s, 3.6 ps, 1.6%; branch 3 at q = (1/9, 0, 1/5), ×8, 36 cm⁻¹, 3.6 km/s, 2.2 ps, 1.6%. The modes nearest Γ also stand for the longer waves that the mesh misses, so their shares, and those of the lowest frequencies, depend on the mesh. The four-phonon rates are sampled at random, so the lifetime and share of a mode that is scattered mostly that way can be far off.", "It would be 36% higher without four-phonon scattering, 1% higher with one isotope of each element, and 10% lower by relaxation times, which treat every collision as resisting the flow. Tunnelling between modes gives 22% of it, or 0.43 W/(m K), which is left out of the shares of the heat above. Our own correction for the longest sound waves, which phono3py's mesh samples poorly, gives 6% of the conductivity. In grains of 100 nm, whose walls scatter every phonon, it is 1.84 W/(m K), or 94% as much. That includes 0.43 W/(m K) of tunnelling, which was calculated again with the walls' scattering added to the modes' widths. Of the heat in those grains, tunnelling aside, half is carried below 77 cm⁻¹ and nine tenths below 267, and the lowest three branches carry 46%. Tunnelling isn't calculated again for the mean values without four-phonon scattering and with one isotope of each element, but is held at 0.43 W/(m K).", "By the fitted force constants, the lowest optical mode at Γ is 68 cm⁻¹, moving the atoms mostly perpendicular to c, with 59% of its kinetic energy on O, 25% on Cl and 16% on Li; and the lowest mode of the waves that double the cell, at Z, is 3 cm⁻¹, moving the atoms mostly perpendicular to c, with 53% of its kinetic energy on O, 35% on Cl and 12% on Li. Under 40 cm⁻¹ the fit can be off by tens of cm⁻¹, and can hide a weak instability. A mode can be low because its atoms are heavy, so these shares needn't show which atom is held most loosely.", "At 300 K its phonons are strongly damped. Heat then also shifts their frequencies, which is left out, and can change the value by a third or more.", "Its harmonic spectrum, by frozen waves, leaves it unsettled whether any mode is imaginary. The lowest came out at 11i cm⁻¹ at Z."]}, "run_times": {"this_property": ["Drawing of randomly displaced supercells: 1 s on 4 vCPUs (AMD EPYC).", "r²SCAN+rVV10 single point, 72 runs: from 4 s (64 atoms, 4 k-points) to 20 s (80 atoms, 2×2×2 k-mesh) on 16 vCPUs, summing to 11 min.", "r²SCAN DFPT permittivity and Born charges with their ground state (16 atoms, 64 k-points, further k-points of its own for the field's response): 13 s on 16 vCPUs (Intel Xeon).", "phono3py and FourPhonon, phonon Boltzmann transport with three-phonon scattering and randomly sampled four-phonon processes, after a fit of force constants to given forces (16 atoms, 405 three-phonon q-points): 1.8 min on 16 vCPUs (AMD EPYC).", "Together these used 3.6 vCPU-hours."]}}